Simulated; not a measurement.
{"formula": "ZnS", "space_group": "P3m1", "property": "effective masses", "method": {"name": "r²SCAN without spin–orbit coupling or phonons, as the bare bands' conductivity masses, averaged over each edge's carriers at 300 K", "program": "The DFT code and BoltzTraP2 26.3.1", "known_error": "Our tests don't cover masses that fail their checks, or that are from a gap under 0.1 eV."}, "notes": ["Carrier masses, by BoltzTraP2 on the DFT code's bands in r²SCAN without spin–orbit coupling, whose gap is 2.71 eV. They are averaged over the carriers in all of a band edge's valleys at 300 K, with one relaxation time. The figures in these notes are only a guide, and aren't given as values.", "The remaining notes are on the crystal's structure and ground state.", "The gap in r²SCAN is typically 20 to 30% too narrow, by our tests."], "caution": "Some of these results are doubtful; see the notes after them.", "structure": {"cell": {"a": 3.81, "c": 74.709}, "sites": [["Zn", "1a", 0, 0, 0], ["Zn", "1a", 0, 0, 0.0834], ["Zn", "1a", 0, 0, 0.1668], ["Zn", "1a", 0, 0, 0.2502], ["Zn", "1a", 0, 0, 0.3752], ["Zn", "1a", 0, 0, 0.5002], ["Zn", "1a", 0, 0, 0.6252], ["Zn", "1a", 0, 0, 0.7501], ["Zn", "1a", 0, 0, 0.8751], ["Zn", "1b", "1/3", "2/3", 0.0417], ["Zn", "1b", "1/3", "2/3", 0.2085], ["Zn", "1b", "1/3", "2/3", 0.3335], ["Zn", "1b", "1/3", "2/3", 0.4169], ["Zn", "1b", "1/3", "2/3", 0.5419], ["Zn", "1b", "1/3", "2/3", 0.6668], ["Zn", "1b", "1/3", "2/3", 0.7918], ["Zn", "1b", "1/3", "2/3", 0.9167], ["Zn", "1c", "2/3", "1/3", 0.1251], ["Zn", "1c", "2/3", "1/3", 0.2919], ["Zn", "1c", "2/3", "1/3", 0.4586], ["Zn", "1c", "2/3", "1/3", 0.5835], ["Zn", "1c", "2/3", "1/3", 0.7085], ["Zn", "1c", "2/3", "1/3", 0.8334], ["Zn", "1c", "2/3", "1/3", 0.9584], ["S", "1a", 0, 0, 0.0522], ["S", "1a", 0, 0, 0.1356], ["S", "1a", 0, 0, 0.219], ["S", "1a", 0, 0, 0.3439], ["S", "1a", 0, 0, 0.469], ["S", "1a", 0, 0, 0.5939], ["S", "1a", 0, 0, 0.7189], ["S", "1a", 0, 0, 0.8438], ["S", "1a", 0, 0, 0.9688], ["S", "1b", "1/3", "2/3", 0.0104], ["S", "1b", "1/3", "2/3", 0.1772], ["S", "1b", "1/3", "2/3", 0.3023], ["S", "1b", "1/3", "2/3", 0.3857], ["S", "1b", "1/3", "2/3", 0.5106], ["S", "1b", "1/3", "2/3", 0.6356], ["S", "1b", "1/3", "2/3", 0.7605], ["S", "1b", "1/3", "2/3", 0.8855], ["S", "1c", "2/3", "1/3", 0.0938], ["S", "1c", "2/3", "1/3", 0.2606], ["S", "1c", "2/3", "1/3", 0.4273], ["S", "1c", "2/3", "1/3", 0.5523], ["S", "1c", "2/3", "1/3", 0.6772], ["S", "1c", "2/3", "1/3", 0.8022], ["S", "1c", "2/3", "1/3", 0.9271]], "relaxed_in": "r²SCAN", "starting_structure": "a calculated one from the Materials Project"}, "values": {"electron_mass_mₑ": null, "hole_mass_mₑ": null}, "ground_state": {"method": "r²SCAN", "program": "dft", "energy_above_hull_meV_per_atom": 0, "magnetic_order": "none"}, "notes_on_the_results": {"notes": ["Electrons, whose edge lies at Γ: 0.21 mₑ in the ab plane and 0.37 along c, with a harmonic mean of 0.24. Their density-of-states mass, with all bands and valleys, is 0.20 mₑ. At the edge's own wavevector, the next band lies 0.13 eV higher. Among the states within 0.1 eV of the edge, that vertical distance falls to about 0.02 eV.", "Holes, whose edge lies at Γ: 1.14 mₑ in the ab plane and 4.34 along c, with a harmonic mean of 1.51. Their density-of-states mass, with all bands and valleys, is 1.88 mₑ. Two bands meet at the edge, to within 5 meV.", "These masses aren't settled, since they fail our usual checks: the holes' interpolated slopes are too far from the calculated ones."]}, "run_times": {"this_property": ["r²SCAN single point with band energies, 12 runs (48 atoms, 36 k-points): from 17 s (bands at 18 k-points) to 6.4 min (bands at 160 k-points) on 16 vCPUs, summing to 32 min.", "BoltzTraP2, band interpolation and Boltzmann transport (48 atoms, 34 bands, 87 irreducible k-points): 37 s on 4 vCPUs (AMD EPYC).", "Together these used 8.7 vCPU-hours."]}}